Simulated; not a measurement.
{"formula": "MgFeRh2C", "space_group": "P4/mmm", "property": "orbital make-up of the electronic states", "method": {"name": "r²SCAN, with Löwdin's projections of the states", "program": "our DFT code", "known_error": "In our tests on 61 crystals, our DFT code and VASP agreed within 0.05 eV on a centre and 1 point on a share nine times in ten, but another choice of orbitals often changes a share by 10 to 60% of itself, and typically moves a centre by 0.1 eV, or by 0.3 for an early metal's d and 0.7 for a metal's p."}, "notes": ["Our DFT code projects the states on free atoms' orbitals, made orthogonal by Löwdin's method, and our own script averages over energy, so counts and shares are approximate.", "A shell's centre is the mean energy of the middle 80% of its filled states, over all its element's atoms, and its marks are the means around their 10% and 90% points. Its count includes its share of the bonds, so a formally empty shell has one too.", "Energies are from the Fermi level, and states are counted down to −12 eV, or −17 for C 2p. A shell may have gaps between its marks, so its centre is a mean and needn't be a level. Weight in a distant band can pull a mark far out, and the centre too.", "Densities of states are of both spins, and are converged to about 5%, except beside narrow peaks and in dips. Those at the Fermi level are averaged over about 0.1 eV, so beside a steep edge they take in its tail.", "The rest of the states lies in shells that aren't named, such as most elements' outer s, or in no orbital, as between the atoms. Most metals' empty p shells aren't projected on, so their neighbours' counts and shares take in part of that weight.", "The remaining notes are on the crystal's structure and ground state.", "r²SCAN puts the magnetic metals Cr, Fe and Co too low in energy beside many of their compounds, so one that has been made can seem unstable, most of all where that element is among its competing phases.", "r²SCAN can give a metal moments that are too large, or that the real one lacks, and can choose the wrong order."], "values": {"filled_shells": {"Fe 3d": {"electrons_per_atom": 6.6, "centre_eV": -3.12, "lower_mark_eV": -5.4, "upper_mark_eV": -0.9}, "Rh 4d": {"electrons_per_atom": 8.3, "centre_eV": -3.07, "lower_mark_eV": -5.8, "upper_mark_eV": -1.3}, "C 2p": {"electrons_per_atom": 3.4, "centre_eV": -5.87, "lower_mark_eV": -7.6, "upper_mark_eV": -2.4}}, "states_at_the_fermi_level_per_eV_per_atom": 0.83, "mean_states_per_eV_per_atom_in_ranges_from_the_fermi_level": {"−1.5 to 0 eV": 0.48, "−0.3 to 0 eV": 0.48, "0 to 0.3 eV": 0.55, "0 to 1.5 eV": 0.63}, "shares_at_the_fermi_level_percent": {"Rh 4d": 47, "Fe 3d": 42, "C 2p": 5, "the rest": 7}, "states_at_the_fermi_level_per_eV_per_atom_of_its_element": {"Fe 3d": 1.74, "Rh 4d": 0.98, "C 2p": 0.19}}, "structure": {"cell": {"a": 4.067, "c": 3.847}, "sites": [["Mg", "1a", 0, 0, 0], ["Fe", "1c", 0.5, 0.5, 0], ["Rh", "2e", 0, 0.5, 0.5], ["C", "1d", 0.5, 0.5, 0.5]], "relaxed_in": "r²SCAN", "starting_structure": "a calculated one from the Alexandria database"}, "ground_state": {"method": "r²SCAN", "program": "our DFT code", "energy_above_hull_meV_per_atom": 147, "magnetic_order": "antiferromagnetic"}, "notes_on_the_results": {"notes": ["Within 1.5 eV of the Fermi level the density of states, per eV and atom and averaged over about 0.1 eV, is highest (1.03) at +0.95 eV. It stays above half of that from +0.53 to +1.23 eV. Within 1.5 eV of the Fermi level it is lowest (0.29) at −0.85 eV."]}, "run_times": {"this_property": ["Our DFT code, r²SCAN single point with density of states (10 atoms, 324 k-points, 2,448-point k-mesh for the density of states, spin-polarised): 34 s on 16 vCPUs (AMD EPYC)."]}}